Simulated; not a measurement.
{"formula": "Ca4Ag2In", "space_group": "P6_3/mmc", "property": "optical response and colour of a metal", "method": {"name": "r²SCAN", "program": "dft", "known_error": "In our tests on 21 metals, its reflectance near 633 nm missed the measured one by 4 percentage points in the median, but by 19 to 28 in copper, TiN and AuAl₂, and in an earlier test by 38 in VN."}, "notes": ["The spectrum is that of independent particles, without local fields or spin–orbit coupling. The free electrons' damping isn't calculated, but taken as 0.1 eV. The transitions between bands are smeared by 0.1 eV, and their lifetimes, which would smooth peaks and dips, are left out.", "A reflectance is a flat surface's at normal incidence, and the colour is that of its mirror reflection in daylight. They and ε are means over polarisations. The film is free-standing and has that mean ε, and the sunlight is AM1.5G. The sphere is far smaller than the wavelength, and a value for a range is a mean over photon energy.", "r²SCAN puts the filled d bands of Ag too high, so any transitions from them begin too low, in a true metal by some tenths of an eV.", "The lowest plasmon is taken as the first energy at which ε₁ rises through zero with an ε₂ under 2, or under 5 if that zero is sharp. The strongest peak of energy loss can lie far higher. Over 8 eV ε₁ often grazes zero, so the plasmon can be many eV wide, and another zero could have counted. Its energy hasn't been tested against measurement."], "structure": {"cell": {"a": 5.4, "c": 15.745}, "sites": [["Ca", "2a", 0, 0, 0], ["Ca", "2c", "1/3", "2/3", 0.25], ["Ca", "4f", "1/3", "2/3", 0.635], ["Ag", "4f", "1/3", "2/3", 0.0533], ["In", "2b", 0, 0, 0.25]], "relaxed_in": "r²SCAN", "starting_structure": "a calculated one from the Alexandria database"}, "values": {"unscreened_plasma_energy_of_free_electrons_eV": 2.77, "least_unscreened_plasma_energy_over_polarisations_eV": 2.68, "polarisation_of_plasmon_and_onset": "none, as they are those of the mean ε", "lowest_plasmon_eV": 10.13, "interband_onset_eV": null, "reflectance_percent": {"450 nm": 47, "550 nm": 63, "633 nm": 69, "650 nm": 70}, "permittivity_at_633_nm": {"ε1": -9.9, "ε2": 8.0}, "interband_ε2": {"0.5 eV": 80, "0.75 eV": 60, "1 eV": 48, "1.25 eV": 24, "1.5 eV": 16, "2 eV": 7.4, "3 eV": 5.4, "5 eV": 3.4}, "plasmonic_quality_−ε1/ε2_at_633_nm": 1.2, "colour_CIELAB": {"L*": 83, "a*": 2, "b*": 14, "C*": 14}, "sunlight_absorbed_by_an_opaque_piece_percent": 33, "daylight_through_a_10_nm_film_percent": 50, "width_of_hyperbolic_range_eV": 0.0, "absorption_of_a_small_sphere_in_water_um2_per_um3": {"400 to 700 nm": 39, "700 to 1350 nm": 5.1}, "mean_interband_ε2_from_800_to_2500_nm": 44}, "ground_state": {"method": "r²SCAN", "program": "dft", "energy_above_hull_meV_per_atom": 62, "magnetic_order": "none"}, "notes_on_the_results": {"notes": ["The free electrons' plasma energy is 2.77 eV (2.7 across c and 2.9 along c). With the transitions between bands, the lowest plasmon lies at 10.13 eV, where the mean ε₁ rises through zero and ε₂, with the free electrons' part, is 0.39. By axis, the lowest plasmons are: none under 8 eV across c and 7.53 eV (a zero at 0.43 eV is too damped) along c.", "The mean ε₂ of the transitions between bands is already over 1 at 0.3 eV, the lowest energy that is looked at, so no onset is given. A clear window, in which it stays under 1 just above the plasmon, is looked for only where the plasmon lies under 5 eV.", "At 633 nm, by axis, ε is −7.9 + 8.1i across c and −14 + 7.8i along c. Depending on the polarisation, it reflects 65% across c and 79% along c, a contrast of 14 points.", "Between 0.5 and 5 eV, a small sphere of it in water absorbs with its most prominent peak at 3.36 eV, where its cross-section for each volume is 83 μm² per μm³ and ε is −2.4 + 2.7i for the polarisation that absorbs most. The sphere's plasmon needs ε₁ near −3.5 and a small ε₂.", "From 0.65 eV to 0.86 eV, ε₁ is negative for one polarisation and positive for another, and that is the widest of several such stretches. But to count as hyperbolic it has to be larger in size than ε₂ in both, and no such range is 0.05 eV wide. Within that stretch it comes nearest at 0.76 eV, where ε is −15 + 61i across c and 8.4 + 63i along c."]}, "run_times": {"this_property": ["r²SCAN single point with independent-particle optics (14 atoms, 192 k-points, 240 bands, k·p interpolation between the k-points): 3.6 min on 4 vCPUs (Intel Xeon)."]}}